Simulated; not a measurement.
{"formula": "Ca3ZnSi2", "space_group": "Pnma", "property": "electric field gradients and quadrupole couplings", "method": {"name": "r²SCAN", "program": "dft", "known_error": "In our tests on 74 crystals, 83 quadrupole couplings of various elements lay typically 10% from the measured ones, and within 25% four times in five, though small ones can be far off."}, "notes": ["The gradients are for atoms at rest. Vzz is the tensor's principal value of largest size. A coupling is the size of eQVzz/h, for the isotope's tabulated quadrupole moment Q (Stone, IAEA, INDC(NDS)-0833, 2021). A site's number counts its element's sites in the structure's order."], "caution": "Some of these results are doubtful; see the notes after them.", "structure": {"cell": {"a": 11.727, "b": 4.28, "c": 11.918}, "sites": [["Ca", "4c", 0.0589, 0.25, 0.1185], ["Ca", "4c", 0.1996, 0.25, 0.8123], ["Ca", "4c", 0.374, 0.25, 0.0611], ["Zn", "4c", 0.1294, 0.25, 0.3703], ["Si", "4c", 0.3056, 0.25, 0.4878], ["Si", "4c", 0.468, 0.25, 0.8166]], "relaxed_in": "r²SCAN", "starting_structure": "a calculated one from the Alexandria database"}, "values": {"sites": {"Ca1": {"Vzz_1e21_V_per_m2": 1.35, "asymmetry": 0.86, "isotope": "43Ca", "quadrupole_coupling_size_MHz": 1.33, "highest_NQR_line_MHz": 0.262}, "Ca2": {"Vzz_1e21_V_per_m2": 1.88, "asymmetry": 0.92, "isotope": "43Ca", "quadrupole_coupling_size_MHz": 1.85, "highest_NQR_line_MHz": 0.361}, "Ca3": {"Vzz_1e21_V_per_m2": 2.79, "asymmetry": 0.37, "isotope": "43Ca", "quadrupole_coupling_size_MHz": 2.75, "highest_NQR_line_MHz": 0.582}, "Zn": {"Vzz_1e21_V_per_m2": 9.9, "asymmetry": 0.0, "Vzz_axis": "at 86° to its shortest bond (to Si)", "isotope": "67Zn", "quadrupole_coupling_size_MHz": 29.2, "highest_NQR_line_MHz": 8.76}, "Si1": {"Vzz_1e21_V_per_m2": -2.71, "asymmetry": 0.58}, "Si2": {"Vzz_1e21_V_per_m2": -1.53, "asymmetry": 0.98}}}, "ground_state": {"method": "r²SCAN", "program": "dft", "energy_above_hull_meV_per_atom": 47, "magnetic_order": "none"}, "notes_on_the_results": {"notes": ["Among the atoms of Zn, Vzz lies along 2 different directions.", "At Ca1, Ca2, Ca3, Si1 and Si2, a coarser mesh of k-points may change the gradient by up to a quarter, or by 0.04 × 10²¹ V/m² where it is small.", "Where the asymmetry is near 1, Vzz's sign and axis say little."]}, "run_times": {"this_property": ["r²SCAN single point with electric field gradients, 2 runs (24 atoms): 19 s (144 k-points) and 32 s (320 k-points) on 16 vCPUs (AMD EPYC)."]}}